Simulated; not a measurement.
{"formula": "SrMgIr", "space_group": "Pnma", "property": "Bader charges", "method": {"name": "r²SCAN, with Bader's analysis of the density", "program": "our DFT code", "known_error": "In our tests on over 100 crystals, our DFT code's and VASP's mean charges of an element differed by 0.01 e in the median, and by about 0.3 e at most, in perchlorates, where our DFT code's match a calculation with all the electrons."}, "notes": ["A Bader charge is not an oxidation state: in a salt it's usually smaller, and in an alloy it also counts how the atoms share the space.", "Our own script averages the atoms' charges, and gives any maximum of the density on a bond between two like atoms of a non-metal or metalloid to those atoms.", "Electrons between the atoms, as in an electride, count as an atom's unless the density has a maximum there.", "The values leave out spin–orbit coupling."], "structure": {"cell": {"a": 7.481, "b": 4.321, "c": 8.486}, "sites": [["Sr", "4c", 0.0258, 0.25, 0.1751], ["Mg", "4c", 0.1355, 0.25, 0.559], ["Ir", "4c", 0.2794, 0.25, 0.8761]], "relaxed_in": "r²SCAN", "starting_structure": "a calculated one from the Alexandria database"}, "values": {"mean_charges_e": {"Sr": 1.25, "Mg": 1.44, "Ir": -2.7}, "mean_basin_volumes_Å3": {"Sr": 19.0, "Mg": 7.5, "Ir": 42.1}}, "ground_state": {"method": "r²SCAN", "program": "our DFT code", "energy_above_hull_meV_per_atom": 77, "magnetic_order": "none"}, "run_times": {"this_property": ["Our DFT code, r²SCAN single point with Bader charges (12 atoms, 320 k-points): 10 s on 16 vCPUs (AMD EPYC)."]}}